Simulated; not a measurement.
{"formula": "Tl2TeBr6", "space_group": "P4/mnc", "property": "an insulator's optical gap, which is its quasiparticle gap less the exciton's binding", "method": {"name": "G₀W₀ with the Bethe–Salpeter equation, starting from the crystal as relaxed in r²SCAN+rVV10", "program": "dft", "as_run": ["Optical gap by G₀W₀ and the Bethe–Salpeter equation, in the DFT code, from r²SCAN's states on its structure from r²SCAN+rVV10. Spin–orbit coupling, phonons and the ions' screening are left out."], "by_quantity": ["optical gap: G₀W₀ and the Bethe–Salpeter equation, for the lowest exciton, which may be dark or indirect; estimated for the indirect exciton, with the direct one at 3.05 eV"], "in_general": "The lowest singlet exciton's binding energy is taken off G₀W₀'s gap from r²SCAN, which copper can make 1 eV too low. Spin–orbit coupling, phonons and the ions' screening are left out. The result missed 45 measured optical gaps above 3 eV by 0.4 eV on average, against HSE06's 0.8. It was 0.3 eV too high in d⁰ and f⁰ oxides under 5 eV, probably partly because our basis is incomplete, and averaged 0.3 too low above 5 eV. The DFT code calculates the quasiparticle levels and solves the equation. Our own scripts extrapolate both in k-points and basis, subtract the binding from the gap, and use the Wannier–Mott formula for an exciton that is too wide.", "caveats": ["No parameter was fitted to measurement, but r²SCAN is G₀W₀'s usual start here because it came nearest to measured gaps in tests, which may have included this crystal."]}, "notes": ["Optical gap by G₀W₀ and the Bethe–Salpeter equation, in the DFT code, from r²SCAN's states on its structure from r²SCAN+rVV10. Spin–orbit coupling, phonons and the ions' screening are left out."], "caution": "Some of these results are doubtful; see the notes after them.", "structure": {"cell": {"a": 7.28, "c": 10.987}, "sites": [["Tl", "4d", 0, 0.5, 0.25], ["Te", "2a", 0, 0, 0], ["Br", "4e", 0, 0, 0.2476], ["Br", "8h", 0.2052, 0.3097, 0]], "relaxed_in": "r²SCAN+rVV10", "starting_structure": "a measured one from the Crystallography Open Database"}, "values": {"optical_gap_by_G₀W₀_and_the_Bethe–Salpeter_equation_in_eV": "2.83 (estimated for the indirect exciton, with the direct one at 3.05 eV)", "energy_of_the_lowest_direct_exciton_by_G₀W₀_and_the_Bethe–Salpeter_equation_in_eV": 3.05, "excess_of_the_least_direct_gap_over_the_band_gap_by_G₀W₀_before_the_exciton_in_eV": 0.22, "binding_energy_of_the_exciton_that_the_optical_gap_counts_in_eV": 0.41, "band_gap_by_G₀W₀_before_the_exciton_in_eV": 3.24, "is_found_to_have_a_dark_or_weak_lowest_exciton_with_no_bright_line_within_0.4_eV_(counted_as_no_if_its_brightness_isn't_calculated)": false}, "notes_on_the_results": {"notes": ["Band gap by G₀W₀: 3.24 eV, indirect, from M to R. The least direct gap is 3.46 eV, at R.", "On r²SCAN's bands, all moved by one shift, the equation binds the lowest singlet exciton by 0.42 eV below the least direct gap, with an electronic permittivity of 4.62 in the random-phase approximation, after numerical corrections to the 0.38 and 0.36 eV that meshes of 32 and 64 k-points give. On G₀W₀'s own levels, by a run on a coarse mesh, that becomes 0.41 eV.", "The lowest singlet is dark, with an oscillator strength under 0.0001 per nm³. It sets the optical gap all the same, since it can still absorb a little, by itself or with a phonon. Where the first bright line lies isn't settled.", "Optical gap: 2.83 eV, with a numerical error of about 0.07 eV. That is an estimate of the indirect exciton's energy. Only the direct exciton is calculated, which lies at 3.05 eV, and the indirect one is taken to be bound as strongly. A compact exciton gains less from an indirect gap, so the real edge may lie somewhat higher. Light makes an indirect exciton only with a phonon, so absorption begins weakly.", "Spin–orbit coupling narrows r²SCAN's gap by 0.17 eV, which isn't included."], "on_the_method": {"caveats": ["Optical gap: 2.83 eV, with a numerical error of about 0.07 eV. That is an estimate of the indirect exciton's energy."], "uncertainty_of_the_calculation": {"optical gap": "0.07 eV"}}}, "run_times": {"this_calculation": ["G₀W₀@r²SCAN quasiparticle energies with their ground state, 3 runs (18 atoms): from 94 s (2 k-points, 1,406 bands, 100 eV screening cutoff) to 3.4 min (2 k-points, 1,583 bands, 105 eV screening cutoff) on 4 vCPUs (Intel Xeon), summing to 7.4 min.", "G₀W₀@r²SCAN quasiparticle energies with their ground state, 2 runs (18 atoms): 62 s (8 k-points, 1,406 bands, 100 eV screening cutoff) and 68 s (2 k-points, 2,962 bands, 165 eV screening cutoff) on 16 vCPUs (Intel Xeon).", "G₀W₀@r²SCAN quasiparticle energies with their ground state (18 atoms, 2 k-points, 5,703 bands, 260 eV screening cutoff): 2.9 min on 60 vCPUs (AMD EPYC).", "r²SCAN+rVV10 single point with band energies (18 atoms, 36 k-points, bands at 1 k-point): 25 s on 4 vCPUs (Intel Xeon).", "r²SCAN single point, 2 runs (18 atoms): 21 s (64 k-points) and 40 s (36 k-points) on 4 vCPUs (Intel Xeon).", "r²SCAN single point with band energies, 3 runs (18 atoms): from 9 s (36 k-points, bands at 20 k-points) to 19 s (64 k-points, bands at 53 k-points) on 16 vCPUs, summing to 44 s.", "r²SCAN single point with band energies, 5 runs (18 atoms): from 17 s (36 k-points, bands at 10 k-points) to 20 s (64 k-points, bands at 9 k-points) on 4 vCPUs (Intel Xeon), summing to 92 s.", "r²SCAN DFPT permittivity and Born charges with their ground state (18 atoms, 36 k-points, 144-point k-mesh for the field's response in a reduced basis): 2.0 min on 16 vCPUs (AMD EPYC).", "BSE@r²SCAN singlet and triplet excitons with their ground state and RPA screening, 4 runs (18 atoms, 24 valence and 10 conduction bands, 468 empty bands in the screening, 50 eV screening cutoff): from 1.8 min (16 k-points) to 9.9 min (4×4×4 k-mesh) on 16 vCPUs (Intel Xeon), summing to 16 min.", "BSE@r²SCAN singlet and triplet excitons with their ground state and RPA screening (18 atoms, 16 k-points, 60 valence and 39 conduction bands, 1,526 empty bands in the screening, 110 eV screening cutoff): 5.8 min on 32 vCPUs (AMD EPYC).", "BSE@G₀W₀@r²SCAN singlet exciton with its quasiparticle energies and ground state (18 atoms, 32 k-points, 24 valence and 10 conduction bands, 1,322 empty bands in the screening, 100 eV screening cutoff): 57 min on 16 vCPUs (Intel Xeon).", "r²SCAN+SOC single point with band energies (18 atoms, 36 k-points, with a search for the band edges over many further k-points): 23 s on 16 vCPUs (Intel Xeon).", "Together these used 28 vCPU-hours."]}}